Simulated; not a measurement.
{"formula": "Nb4P2S21", "space_group": "C2", "property": "Bader charges", "method": {"name": "r²SCAN+rVV10, with Bader's analysis of the density", "program": "our DFT code", "known_error": "In our tests on over 100 crystals, our DFT code's and VASP's mean charges of an element differed by 0.01 e in the median, and by about 0.3 e at most, in perchlorates, where our DFT code's match a calculation with all the electrons."}, "notes": ["Sites are numbered by element in the order of the structure's list, and are given only where an element's atoms differ by 0.05 e or more.", "A Bader charge is not an oxidation state: in a salt it's usually smaller, and in an alloy it also counts how the atoms share the space.", "Our own script averages the atoms' charges, and gives any maximum of the density on a bond between two like atoms of a non-metal or metalloid to those atoms.", "The remaining notes are on the crystal's structure and ground state.", "The gap in r²SCAN+rVV10 is typically 20 to 30% too narrow, by our tests."], "values": {"mean_charges_e": {"Nb": 1.71, "P": 1.58, "S": -0.48}, "charges_of_unlike_sites_e": {"S1": 0.05, "S2": -0.26, "S3": -0.27, "S4": -0.41, "S5": -0.41, "S6": -0.41, "S7": -0.79, "S8": -0.79, "S9": -0.41, "S10": -0.79, "S11": -0.79, "S12": -0.79, "S13": -0.78, "S14": -0.44, "S15": -0.44, "S16": -0.43, "S17": -0.43, "S18": -0.36, "S19": -0.35, "S20": -0.35, "S21": -0.36}, "mean_basin_volumes_Å3": {"Nb": 12.2, "P": 9.8, "S": 25.9}}, "structure": {"cell": {"a": 26.099, "b": 7.507, "c": 13.047, "beta": 103.06}, "sites": [["Nb", "4c", 0.1427, 0, 0.1776], ["Nb", "4c", 0.1427, 0.878, 0.97], ["Nb", "4c", 0.1427, 0.0035, 0.4702], ["Nb", "4c", 0.1435, 0.88, 0.678], ["P", "4c", 0.1087, 0.3307, 0.3083], ["P", "4c", 0.1103, 0.549, 0.8081], ["S", "4c", 0.0015, 0.4396, 0.1541], ["S", "4c", 0.0547, 0.3355, 0.7755], ["S", "4c", 0.0528, 0.5428, 0.2837], ["S", "4c", 0.0719, 0.8138, 0.0689], ["S", "4c", 0.0719, 0.064, 0.5689], ["S", "4c", 0.0727, 0.0685, 0.014], ["S", "4c", 0.0721, 0.087, 0.2919], ["S", "4c", 0.0729, 0.7913, 0.7904], ["S", "4c", 0.0736, 0.8088, 0.5154], ["S", "4c", 0.1482, 0.5342, 0.96], ["S", "4c", 0.1499, 0.343, 0.1955], ["S", "4c", 0.1486, 0.3506, 0.4586], ["S", "4c", 0.1536, 0.5346, 0.6992], ["S", "4c", 0.1593, 0.1005, 0.8326], ["S", "4c", 0.1595, 0.7807, 0.3319], ["S", "4c", 0.2113, 0.8928, 0.8548], ["S", "4c", 0.2108, 0.9905, 0.3546], ["S", "4c", 0.2126, 0.0658, 0.083], ["S", "4c", 0.2123, 0.0757, 0.6281], ["S", "4c", 0.2125, 0.808, 0.1281], ["S", "4c", 0.2134, 0.818, 0.5829]], "relaxed_in": "r²SCAN+rVV10", "starting_structure": "a calculated one from the Materials Project"}, "ground_state": {"method": "r²SCAN+rVV10", "program": "our DFT code", "energy_above_hull_meV_per_atom": 0, "magnetic_order": "none"}, "run_times": {"this_property": ["Our DFT code, r²SCAN+rVV10 single point with Bader charges (54 atoms, 36 k-points): 3.1 min on 16 vCPUs (Intel Xeon)."]}}